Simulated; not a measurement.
{"formula": "SiO2", "space_group": "P-1", "property": "orbital make-up of the electronic states", "method": {"name": "r²SCAN, with Löwdin's projections of the states", "program": "our DFT code", "known_error": "In our tests on 61 crystals, our DFT code and VASP agreed within 0.05 eV on a centre and 1 point on a share nine times in ten, but another choice of orbitals often changes a share by 10 to 60% of itself, and typically moves a centre by 0.1 eV, or by 0.3 for an early metal's d and 0.7 for a metal's p."}, "notes": ["Our DFT code projects the states on free atoms' orbitals, made orthogonal by Löwdin's method, and our own script averages over energy, so counts and shares are approximate.", "A shell's centre is the mean energy of the middle 80% of its filled states, over all its element's atoms, and its marks are the means around their 10% and 90% points. Its count includes its share of the bonds, so a formally empty shell has one too.", "What a shell has below the lowest energy that is counted, as in the 2s bands of N, O and F, is left out, so its count can be short.", "Energies are from the valence-band top, and states are counted down to −12 eV. A shell may have gaps between its marks, so its centre is a mean and needn't be a level. Weight in a distant band can pull a mark far out, and the centre too.", "The shares of the highest filled and the lowest empty state are means over any states that are degenerate with them. Those within 0.3 eV can differ, since a flatter band nearby can outweigh that state.", "The remaining notes are on the crystal's structure and ground state.", "The gap in r²SCAN is typically 20 to 30% too narrow, by our tests."], "caution": "Some of these results are doubtful; see the notes after them.", "values": {"filled_shells": {"Si 3p": {"electrons_per_atom": 0.9, "centre_eV": -4.51, "lower_mark_eV": -6.7, "upper_mark_eV": -1.8}, "O 2p": {"electrons_per_atom": 5.2, "centre_eV": -2.65, "lower_mark_eV": -6.7, "upper_mark_eV": -0.4}}, "shares_within_0.3_eV_of_the_valence_band_top_percent": {"O 2p": 98, "Si 3p": 1, "the rest": 1}, "shares_within_0.3_eV_of_the_conduction_band_bottom_percent": {"Si 3p": 7, "O 2p": 4, "the rest": 90}, "shares_of_the_highest_filled_state_percent": {"O 2p": 99, "the rest": 1}, "shares_of_the_lowest_empty_state_percent": {"O 2p": 3, "Si 3p": 1, "the rest": 96}}, "structure": {"cell": {"a": 5.032, "b": 12.697, "c": 14.832, "alpha": 103.11, "beta": 91.11, "gamma": 100.7}, "sites": [["Si", "2i", 0.1125, 0.097, 0.1444], ["Si", "2i", 0.1384, 0.1469, 0.9427], ["Si", "2i", 0.2225, 0.5282, 0.3913], ["Si", "2i", 0.2284, 0.5822, 0.8704], ["Si", "2i", 0.2994, 0.7154, 0.0724], ["Si", "2i", 0.3289, 0.7824, 0.7717], ["Si", "2i", 0.341, 0.5578, 0.1988], ["Si", "2i", 0.3392, 0.6112, 0.5965], ["O", "2i", 0.0174, 0.7586, 0.0744], ["O", "2i", 0.0179, 0.0318, 0.8704], ["O", "2i", 0.0524, 0.8291, 0.7829], ["O", "2i", 0.0946, 0.4584, 0.1505], ["O", "2i", 0.0992, 0.5223, 0.6245], ["O", "2i", 0.1011, 0.1331, 0.0473], ["O", "2i", 0.2873, 0.6168, 0.49], ["O", "2i", 0.2972, 0.617, 0.9812], ["O", "2i", 0.3173, 0.5885, 0.3098], ["O", "2i", 0.3343, 0.6674, 0.1625], ["O", "2i", 0.331, 0.6876, 0.828], ["O", "2i", 0.3533, 0.7319, 0.6627], ["O", "2i", 0.3768, 0.427, 0.3903], ["O", "2i", 0.3778, 0.4828, 0.8253], ["O", "2i", 0.4203, 0.1178, 0.1867], ["O", "2i", 0.4558, 0.1826, 0.9276]], "relaxed_in": "r²SCAN", "starting_structure": "a calculated one from the Materials Project"}, "ground_state": {"method": "r²SCAN", "program": "our DFT code", "energy_above_hull_meV_per_atom": 16, "magnetic_order": "none"}, "notes_on_the_results": {"notes": ["The rest of the states lies in shells that aren't named, such as most elements' outer s, or in no orbital, as between the atoms. At the conduction-band bottom it is so large that the named shells are a poor description.", "The remaining notes are on the crystal's structure and ground state.", "The crystal lies 16 meV per atom above another structure of this formula, a measured one (COD 9005017) in space group P3_221."]}, "run_times": {"this_property": ["Our DFT code, r²SCAN single point with density of states (48 atoms, 45 k-points, 220-point k-mesh for the density of states): 2.5 min on 16 vCPUs (AMD EPYC)."]}}